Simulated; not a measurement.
{"formula": "Tl2SiS3", "space_group": "P-1", "property": "point defect", "of": {"defect": "P on Si's site"}, "method": {"name": "DD-RSH-CAM supercell at one k-point, with the atoms held where r²SCAN+rVV10 left them after a search in PBEsol, and corrected for its size", "program": "VASP 6.6.1, with our DFT code for the band gap and the permittivities, and pydefect 0.10.1 for the correction", "known_error": "Seventeen donors' levels were 0.19 eV from measured ones on average, but the six deeper than 0.1 eV were 0.4 off and the worst 1.7."}, "notes": ["Charges from +1 to −1 were calculated, in a supercell of 48 atoms whose images lie 10.7 Å apart. There, at one mean-value k-point, away from Γ, VASP relaxed twelve defect structures with PBEsol, and then, with r²SCAN+rVV10, the best at each charge that the defect held. A relaxation stops, often at its first step in the second functional, once it is predicted to gain under 4 meV more in the first or 8 meV in the second, and that gain is counted. One that runs out of steps may have up to 50 meV left. The size correction (after Kumagai and Oba) uses a static permittivity of 12 to 22 by axis.", "Only the nearest neighbours are listed, so longer bonds may be left out.", "The remaining notes are on the crystal's structure and ground state.", "The gap in r²SCAN+rVV10 is typically 20 to 30% too narrow, by our tests.", "With spin–orbit coupling a gap in r²SCAN+rVV10 is usually too narrow, so it needn't be nearer the real one than the gap without."], "caution": "The crystal's structure or ground state is in some doubt; see the notes after the results.", "structure": {"cell": {"a": 6.549, "b": 6.681, "c": 8.328, "alpha": 68.2, "beta": 90.86, "gamma": 68.52}, "sites": [["Tl", "2i", 0.0592, 0.1115, 0.1713], ["Tl", "2i", 0.3112, 0.2574, 0.6098], ["Si", "2i", 0.4538, 0.4318, 0.1789], ["S", "2i", 0.1277, 0.5076, 0.2269], ["S", "2i", 0.2996, 0.7474, 0.5977], ["S", "2i", 0.479, 0.7511, 0.9962]], "relaxed_in": "r²SCAN+rVV10", "starting_structure": "a calculated one from the Materials Project"}, "values": {"host_band_gap_eV": 2.92, "stable_charges": [1, -1], "transition_levels": [{"charges": "+1/-1", "above_valence_band_eV": 1.75, "below_conduction_band_eV": 1.17}]}, "ground_state": {"method": "r²SCAN+rVV10", "program": "our DFT code", "energy_above_hull_meV_per_atom": 0, "magnetic_order": "none"}, "notes_on_the_results": {"notes": ["VASP then ran DD-RSH-CAM on three of the defect's structures and on the perfect cell, with the atoms held. Those are the states that were stable in r²SCAN or might become so, and the hybrid hasn't tested any other charge. The valence-band top is the perfect cell's highest level, moved by r²SCAN's step from its k-point to the true top, and the gap of 2.9 eV is DD-RSH-CAM's by our DFT code. These values leave out spin–orbit coupling, which narrows the ground state's gap by 0.13 eV. DD-RSH-CAM's share of exact exchange falls from 100% at short range to 16% at long range, which is the inverse of the crystal's electronic permittivity, and is half way between at 0.4 Å.", "As the Fermi level rises through the gap, the defect's charge goes from +1 to −1. (+1/−1) lies 1.75 eV above the valence-band top and 1.17 eV below the conduction-band bottom. It takes more than one electron at once (negative U), and there the charge 0 lies 0.52 eV higher.", "Counting from the valence-band top, the study from r²SCAN+rVV10's energies, in HSE06's gap of 2.6 eV, has (+1/−1) at 1.42 eV. That puts (+1/−1) 1.22 eV below HSE06's conduction-band bottom.", "At a charge of +1, it has 4 S at 1.99 to 2.12 Å, where Si had 4 S at 2.08 to 2.18 Å. At a charge of −1, it has 3 S at 2.07 to 2.16 Å, where Si had 4 S at 2.08 to 2.18 Å (of which 1 S is now 3.88 Å away), and lies 1.3 Å off the site.", "The remaining notes are on the crystal's structure and ground state.", "Learned potentials relaxed some other structures of this formula and put them higher, and DFT didn't calculate them, so one may still be lower."]}, "run_times": {"this_property": ["Our DFT code, r²SCAN DFPT permittivity and Born charges with their ground state (12 atoms, 48 k-points, further k-points of its own for the field's response): 36 s on 16 vCPUs (AMD EPYC).", "Our DFT code, RPA@r²SCAN dielectric matrix at one q-point with its ground state (12 atoms, 4 k-points, 1,293 empty bands, 150 eV screening cutoff): 40 s on 16 vCPUs (AMD EPYC).", "Our DFT code, DD-RSH-CAM single point (12 atoms, 36 k-points): 63 s on 16 vCPUs (AMD EPYC).", "Our DFT code, DD-RSH-CAM's screened stand-in single point with band energies (12 atoms, 36 k-points, bands at 4 k-points): 1.9 min on 16 vCPUs (AMD EPYC).", "Our DFT code, r²SCAN single point (12 atoms, 36 k-points): 9 s on 4 vCPUs (AMD EPYC).", "Our DFT code, r²SCAN single point (12 atoms, 120 k-points): 8 s on 16 vCPUs (AMD EPYC).", "Our DFT code, r²SCAN single point with band energies, 2 runs (12 atoms, 36 k-points): 6 s (bands at 53 k-points) and 10 s (bands at 102 k-points) on 16 vCPUs (AMD EPYC).", "Our DFT code, r²SCAN single point with band energies, 2 runs (12 atoms, 36 k-points): 12 s (bands at 15 k-points) and 16 s (bands at 30 k-points) on 4 vCPUs (AMD EPYC).", "Our DFT code, HSE06 single point with band energies (12 atoms, 36 k-points, bands at 4 k-points): 2.4 min on 16 vCPUs (AMD EPYC).", "Our DFT code, r²SCAN single point with band energies (12 atoms, 60 k-points, bands at 4 k-points): 11 s on 4 vCPUs (AMD EPYC).", "Our DFT code, r²SCAN DFPT Γ-point phonons, permittivity and Born charges with their ground state (12 atoms, 48 k-points, further k-points of its own for the field's response): 44 s on 16 vCPUs (AMD EPYC).", "Our DFT code, r²SCAN DFPT Γ-point phonons with their ground state (12 atoms, 210 k-points): 83 s on 16 vCPUs (AMD EPYC).", "pydefect, finite-size charge corrections, 13 runs: 2 to 3 s each on 4 vCPUs (AMD EPYC), summing to 31 s.", "Its runs, timed or not, include those on the perfect crystal, and the semilocal search for the defect's structures."]}}